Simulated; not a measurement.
{"formula": "Eu3Al2P4", "space_group": "C2/c", "property": "surface energy and work function", "of": {"face": "(1 1 0)", "termination": "Eu, with P at 0.40 Å beneath it as cut"}, "method": {"name": "r²SCAN on a slab", "program": "dft", "known_error": "In our r²SCAN tests on four faces of Fe and Ni, work functions were 0.25 to 1.0 eV too low, and Fe's mean surface energy matched measurement; other magnets' are untested."}, "notes": ["The slab was started in the crystal's magnetic order, and no other was tried at the face.", "The surface stress is rough: in our test on one face of a metal, it went from 0.8 to 1.9 N/m with the mesh and the thickness.", "The moments are sizes, for each element's outermost atoms, however deep those lie. Each is within a sphere whose radius is about 0.4 of its atom's shortest bond, so a change in that bond at the face changes the value by that alone.", "The cut parts a slightly buckled plane of atoms, and a face that ends in the whole plane can have very different values.", "The cut breaks 11.2 Eu–P (2.98 to 3.05 Å), 3.7 Al–P (2.41 Å) and 3.7 Eu–Al (3.42 Å) bonds per nm², for the two new faces together.", "The slab is bare and stoichiometric. A learned potential (PET-OMat) chose its cut and starting positions, from which r²SCAN relaxed it. A reconstruction may have been missed, and no other thickness was tried.", "The remaining notes are on the crystal's structure and ground state.", "r²SCAN can make the volume of a compound of divalent Eu 5% too small.", "r²SCAN can choose the wrong magnetic order in a metal."], "caution": "The crystal's structure or ground state is in some doubt; see the notes after the results.", "structure": {"cell": {"a": 12.925, "b": 10.024, "c": 6.542, "beta": 90.12}, "sites": [["Eu", "4e", 0, 0.098, 0.25], ["Eu", "8f", 0.1204, 0.3708, 0.5351], ["Al", "8f", 0.2047, 0.1242, 0.9149], ["P", "8f", 0.1156, 0.3249, 0.025], ["P", "8f", 0.1584, 0.0827, 0.5698]], "relaxed_in": "r²SCAN", "starting_structure": "a calculated one from the Materials Project", "slab": {"atoms": 36, "thickness_A": 15.8, "surface_cell": {"a": 6.54, "b": 8.18, "gamma": 89.9}}}, "values": {"surface_energy_J_per_m2": 0.91, "work_function_eV": 2.37, "tensile_surface_stress_averaged_over_directions_N_per_m": 0.4, "outer_atoms_move_out_from_slab_middle_A": {"Eu": -0.15}, "moment_within_spheres_of_topmost_atoms_μB": {"Eu": 6.87}, "their_moment_within_spheres_in_the_crystal_μB": {"Eu": 6.82}}, "ground_state": {"method": "r²SCAN", "program": "dft", "energy_above_hull_meV_per_atom": 0, "magnetic_order": "ferromagnetic"}, "notes_on_the_results": {"notes": ["Another cut of this face gives 0.88 J/m².", "The remaining notes are on the crystal's structure and ground state.", "r²SCAN puts europium's filled 4f states too high, which often closes a gap, and then makes its magnetic order unreliable. In that functional the crystal's electrons nearly fill whole bands, so the real one may well be a semiconductor."]}, "run_times": {"this_property": ["The learned potential PET-OMat, first guess at the structure, which DFT may not use (18 atoms): 10 s on 4 vCPUs (AMD EPYC).", "The learned potential PET-OMat, screening and relaxations of candidate slabs, 3 runs (at most 96 atoms): from 69 s (1 face) to 4.2 min (14 faces) on 16 vCPUs (AMD EPYC), summing to 6.8 min.", "r²SCAN relaxation in a fixed cell, 5 runs (spin-polarised, cell with vacuum): from 1.9 min (36 atoms, 30 k-points, 4 steps) to 11 min (72 atoms, 15 k-points, 6 steps) on 16 vCPUs (AMD EPYC), summing to 23 min.", "r²SCAN single point, 9 runs (spin-polarised): from 81 s (18 atoms, 490 k-points) to 9.3 min (72 atoms, 28 k-points, cell with vacuum) on 16 vCPUs (AMD EPYC), summing to 34 min.", "r²SCAN single point with band energies, 3 runs (spin-polarised, cell with vacuum): from 2.5 min (36 atoms, 63 k-points, bands at 20 k-points) to 14 min (72 atoms, 28 k-points, bands at 17 k-points) on 16 vCPUs (AMD EPYC), summing to 24 min.", "Together these used 23 vCPU-hours.", "These runs were for 5 cuts of its faces together."]}}